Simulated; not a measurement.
{"formula": "SrAg6O4", "space_group": "Pnna", "property": "orbital make-up of the electronic states", "method": {"name": "r²SCAN, with Löwdin's projections of the states", "program": "our DFT code", "known_error": "In our tests on 61 crystals, our DFT code and VASP agreed within 0.05 eV on a centre and 1 point on a share nine times in ten, but another choice of orbitals often changes a share by 10 to 60% of itself, and typically moves a centre by 0.1 eV, or by 0.3 for an early metal's d and 0.7 for a metal's p."}, "notes": ["Our DFT code projects the states on free atoms' orbitals, made orthogonal by Löwdin's method, and our own script averages over energy, so counts and shares are approximate.", "A shell's centre is the mean energy of the middle 80% of its filled states, over all its element's atoms, and its marks are the means around their 10% and 90% points. Its count includes its share of the bonds, so a formally empty shell has one too.", "What a shell has below the lowest energy that is counted, as in the 2s bands of N, O and F, is left out, so its count can be short.", "Energies are from the valence-band top, and states are counted down to −12 eV. A shell may have gaps between its marks, so its centre is a mean and needn't be a level. Weight in a distant band can pull a mark far out, and the centre too.", "The shares of the highest filled and the lowest empty state are means over any states that are degenerate with them. Those within 0.3 eV can differ, since a flatter band nearby can outweigh that state.", "The empty d shell of Sr is projected on for the shares, and not for the counts.", "The d shell of Sr is wide enough to take in part of the neighbours' states, so its weight in the filled states can be too high.", "The remaining notes are on the crystal's structure and ground state.", "r²SCAN puts Cu's and Ag's filled d levels too high, so such a compound's gap is typically 0.8 to 1.5 eV too narrow, and can close."], "caution": "Some of these results are doubtful; see the notes after them.", "values": {"filled_shells": {"Ag 4d": {"electrons_per_atom": 9.7, "centre_eV": -3.36, "lower_mark_eV": -5.0, "upper_mark_eV": -1.6}, "O 2p": {"electrons_per_atom": 5.1, "centre_eV": -3.07, "lower_mark_eV": -5.5, "upper_mark_eV": -0.7}}, "shares_within_0.3_eV_of_the_valence_band_top_percent": {"Ag 4d": 45, "O 2p": 43, "Sr 4d": 1, "the rest": 12}, "shares_within_0.3_eV_of_the_conduction_band_bottom_percent": {"Ag 4d": 27, "O 2p": 26, "Sr 4d": 1, "the rest": 46}, "shares_of_the_highest_filled_state_percent": {"Ag 4d": 45, "O 2p": 44, "Sr 4d": 1, "the rest": 10}, "shares_of_the_lowest_empty_state_percent": {"Ag 4d": 33, "O 2p": 24, "the rest": 43}}, "structure": {"cell": {"a": 6.497, "b": 12.459, "c": 8.937}, "sites": [["Ag", "4a", 0, 0, 0], ["Ag", "4d", 0.0933, 0.25, 0.25], ["Ag", "8e", 0.076, 0.739, 0.4604], ["Ag", "8e", 0.2076, 0.1212, 0.7355], ["Sr", "4c", 0.25, 0, 0.382], ["O", "8e", 0.0457, 0.6199, 0.917], ["O", "8e", 0.0923, 0.6033, 0.3268]], "relaxed_in": "r²SCAN", "starting_structure": "a measured one from the Crystallography Open Database"}, "ground_state": {"method": "r²SCAN", "program": "our DFT code", "energy_above_hull_meV_per_atom": 2, "magnetic_order": "none"}, "notes_on_the_results": {"notes": ["The rest of the states lies in shells that aren't named, such as most elements' outer s, or in no orbital, as between the atoms. At the conduction-band bottom it is so large that the named shells are a poor description. Most metals' empty p shells aren't projected on, so their neighbours' counts and shares take in part of that weight."]}, "run_times": {"this_property": ["Our DFT code, r²SCAN single point with density of states, 2 runs (44 atoms, 36 k-points, 315-point k-mesh for the density of states): 2.2 min each on 16 vCPUs (AMD EPYC).", "Of these, the runs added for the analysis of the shells (methods run: r²SCAN) used 35 vCPU-minutes.", "Of these, the runs added for the analysis of the band edges (methods run: r²SCAN) used 35 vCPU-minutes.", "A calculation may also rest on runs that weren't added for it."]}}